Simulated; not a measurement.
{"formula": "U2In3Sn3", "space_group": "Pmmm", "property": "Bader charges", "method": {"name": "r²SCAN, with Bader's analysis of the density", "program": "our DFT code", "known_error": "In our tests on over 100 crystals, our DFT code's and VASP's mean charges of an element differed by 0.01 e in the median, and by about 0.3 e at most, in perchlorates, where our DFT code's match a calculation with all the electrons."}, "notes": ["Sites are numbered by element in the order of the structure's list, and are given only where an element's atoms differ by 0.05 e or more.", "A Bader charge is not an oxidation state: in a salt it's usually smaller, and in an alloy it also counts how the atoms share the space.", "Our own script averages the atoms' charges, and gives any maximum of the density on a bond between two like atoms of a non-metal or metalloid to those atoms.", "Electrons between the atoms, as in an electride, count as an atom's unless the density has a maximum there.", "The values leave out spin–orbit coupling.", "The remaining notes are on the crystal's structure and ground state.", "A partly filled 5f shell has several states in r²SCAN, and a calculation can end in one that is up to 0.1 eV per atom above the lowest, with another gap and another ranking of the magnetic orders. In our tests, r²SCAN's volumes for metals with moments on uranium ran from 4% too small to 7% too large.", "DFT can miss strong correlation in the 5f bands of uranium, so the real states at the Fermi level may be quite different.", "r²SCAN can give a metal moments that are too large, or that the real one lacks, and can choose the wrong order."], "caution": "The crystal's structure or ground state is in some doubt; see the notes after the results.", "values": {"mean_charges_e": {"U": 1.22, "In": -0.26, "Sn": -0.55}, "charges_of_unlike_sites_e": {"In1": -0.32, "In2": -0.23, "Sn1": -0.6, "Sn2": -0.53, "Sn3": -0.51}, "mean_basin_volumes_Å3": {"U": 23.6, "In": 24.5, "Sn": 27.1}}, "structure": {"cell": {"a": 4.655, "b": 4.758, "c": 9.122}, "sites": [["U", "2q", 0, 0, 0.2533], ["In", "1e", 0, 0.5, 0], ["In", "2t", 0.5, 0.5, 0.2462], ["Sn", "1b", 0.5, 0, 0], ["Sn", "1d", 0.5, 0, 0.5], ["Sn", "1g", 0, 0.5, 0.5]], "relaxed_in": "r²SCAN", "starting_structure": "a calculated one from the Materials Project"}, "ground_state": {"method": "r²SCAN", "program": "our DFT code", "energy_above_hull_meV_per_atom": 0, "magnetic_order": "antiferromagnetic"}, "notes_on_the_results": {"notes": ["The remaining notes are on the crystal's structure and ground state.", "The ground state's moments on uranium are the spins alone, without the orbital moments that spin–orbit coupling brings. The real moments on uranium, and their order, may be quite different, and in many such metals they vanish."]}, "run_times": {"this_property": ["Our DFT code, r²SCAN single point with Bader charges (8 atoms, 448 k-points, spin-polarised): 2.3 min on 16 vCPUs (Intel Xeon)."]}}